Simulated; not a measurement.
{"formula": "NaBrO3", "space_group": "P2_13", "property": "sound speeds, the Debye temperature, and rough estimates of the thermal conductivity", "method": {"name": "Christoffel's equation for sound, starting from the crystal as relaxed in SCAN", "program": "VASP 6.6.1", "run_in": "SCAN", "by_quantity": ["Debye temperature, longitudinal speed of sound, transverse speed of sound: SCAN, from the elastic constants"], "in_general": "The elastic constants, from strained cells in the ground state's own method, give the speeds and the Debye temperature. Cahill's model gives the conductivity of a glass, and Slack's formula a rough one for the crystal, with no scattering calculated and the anharmonicity guessed from Poisson's ratio. In our test on 51 measured crystals, with r²SCAN's elastic constants, Slack's was typically off by a factor of 2.6, either way. The ground state's own program gives the stresses. Our own scripts fit the elastic constants to them, and apply the published formulas."}, "values": {"longitudinal_sound_speed_of_a_polycrystal_in_km/s": 4.32, "shear_sound_speed_of_a_polycrystal_in_km/s": 2.48, "Debye_mean_of_the_sound_speeds_in_km/s": 2.75, "highest_sound_speed_in_any_direction_in_km/s": 4.49, "lowest_sound_speed_in_any_direction_in_km/s": 2.34, "acoustic_impedance_of_a_polycrystal_in_MRayl": 14.9, "Debye_temperature_from_the_elastic_constants_in_K": 335, "least_lattice_thermal_conductivity_at_300_K_by_Cahill's_model_in_W/(m_K)": 0.8, "lattice_thermal_conductivity_at_300_K_by_Slack's_formula_in_W/(m_K)": 1.7}, "structure": {"cell": {"a": 6.623}, "sites": [["Na", "4a", 0.0775, 0.0775, 0.0775], ["Br", "4a", 0.403, 0.403, 0.403], ["O", "12b", 0.0054, 0.2166, 0.4011]], "relaxed_in": "SCAN", "starting_structure": "a measured one from the Crystallography Open Database"}, "notes_on_the_results": {"notes": ["Sound, from the elastic constants by VASP's SCAN: in a polycrystal 4.32 km/s lengthwise and 2.48 in shear, from a bulk modulus of 36.1 GPa, a shear modulus of 21.2 GPa and a density of 3.45 g/cm³. Its acoustic impedance is 14.9 MRayl.", "The three waves' speeds in km/s are 4.49, 2.34 and 2.34 along a. Over all directions they range from 2.34 to 4.49.", "Debye temperature: 335 K, from a mean speed of 2.75 km/s, which is over the single crystal's directions and weights the slowest waves most.", "Cahill's model gives 0.80 W/(m K) at 300 K for the conductivity that its lattice would have as a glass, which is roughly the least that it could have.", "Slack's formula gives 1.7 W/(m K) at 300 K, for 20 atoms in the primitive cell and a Grüneisen parameter of 1.52, which is only guessed from Poisson's ratio, 0.25. No scattering of phonons was calculated."]}, "run_times": {"this_calculation": ["The learned potential PET-OMat, finite-difference Hessian to precondition DFT's relaxation, 3 runs (20 atoms): 11 to 12 s each on 4 vCPUs (AMD EPYC), summing to 35 s.", "VASP, SCAN relaxation in a fixed cell for the elastic constants, 3 runs (20 atoms, 54 k-points): from 4.9 min (4 steps) to 20 min (16 steps) on 16 vCPUs (Intel Xeon), summing to 42 min.", "Together these used 11 vCPU-hours."]}}